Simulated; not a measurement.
{"formula": "Sr2EuPaO6", "space_group": "C2/m", "property": "relaxed structure and formation energy", "method": {"name": "r²SCAN", "program": "dft", "known_error": "On compounds of Pa to Cm in our tests, with or without rVV10, it missed over 50 measured formation enthalpies by 0.07 to 0.08 eV per atom and 147 volumes by 2.2% on average. Its competing phases and elements may have used any of our builds. Put on one zero, their energies agreed within 0.13 meV per atom in nine of ten, but about one magnetic run in fifty ended in another state."}, "notes": ["A learned potential took the relaxation's first steps, and DFT finished it. No distortion of lower symmetry was looked for, except any that an order of spins or orbitals brings, so the crystal may be unstable against one.", "The values with spin–orbit coupling rest on a further run, with no atom moved and the spins started along c. All the others leave it out. With Pa to Cm we haven't tested the coupling's effect on the formation energy against measurement, and it can differ much between functionals and between programs.", "The hull is built from a list of measured and predicted phases of these elements, in the same method. Most of those were relaxed by a learned potential and then loosely by DFT, which in a few left the potential's cell as it was.", "In our tests the cohesive energies of Th to Cm missed by up to 1 eV per atom.", "A label such as O1 counts that element's sites, in the structure's order.", "Our list of phases has no other structure of this formula, so none was compared.", "Few compounds of Pa have been made, so a missing competing phase is likelier than usual.", "r²SCAN puts Eu's filled 4f levels too high, which narrows the gap of a compound of divalent Eu or closes it, and its volume can be 5% too small. It also binds trivalent Eu too weakly, by about 0.6 eV for each Eu atom beyond its usual error, in our test against measurement.", "Protactinium has no stable isotope, so this crystal is radioactive.", "Beside the open 4f shell of trivalent Ce, Eu or Yb, the gap in r²SCAN usually opens at the 4f levels, and was 4 to 8 times too narrow in our tests on five oxides.", "r²SCAN can choose the wrong magnetic order, or give one to a crystal that really has none."], "caution": "Some of these results are doubtful; see the notes after them.", "structure": {"cell": {"a": 10.563, "b": 6.098, "c": 6.106, "beta": 125.11}, "sites": [["Sr", "4i", 0.249, 0, 0.725], ["Eu", "2a", 0, 0, 0], ["Pa", "2d", 0, 0.5, 0.5], ["O", "4i", 0.2623, 0, 0.1453], ["O", "8j", 0.0676, 0.2539, 0.3259]], "relaxed_in": "r²SCAN", "before_relaxation": {"source": "a guess, made by putting other elements into a structure that a learned potential had relaxed, and scaling its cell", "space_group": "C2/m", "cell": {"a": 10.483, "b": 6.149, "c": 6.174, "beta": 124.54}, "sites": [["Sr", "4i", 0.2463, 0, 0.7273], ["Eu", "2a", 0, 0, 0], ["Pa", "2d", 0, 0.5, 0.5], ["O", "4i", 0.273, 0, 0.1713], ["O", "8j", 0.0578, 0.2648, 0.3301]]}}, "values": {"formation_energy_eV_per_atom": -3.429, "energy_above_hull_meV_per_atom": 11, "cohesive_energy_eV_per_atom": 6.35, "band_gap_eV": 0.48, "gap_is_direct": false, "least_direct_gap_eV": 0.59, "density_g_per_cm3": 6.75, "volume_Å3_per_atom": 16.09, "magnetic_order": "ferromagnetic", "kind_of_order_is_decided_in_this_method": false, "net_moment_μB_per_formula_unit": 6.0, "formation_energy_with_spin_orbit_eV_per_atom": -3.448, "band_gap_with_spin_orbit_eV": 0.46, "dimensions_of_bonding": 3, "is_polar": false, "nearest_neighbours_Å": {"Pa–O": 2.18, "Eu–O": 2.29, "Sr–O": 2.49}, "neighbours": {"Sr": "7 O (5 at 2.49 to 2.61 and 2 at 3.17 Å) [5 more O at 3.53 to 3.62 Å]", "Eu": "6 O (4 at 2.29 and 2 at 2.37 Å) [EuO₆ octahedron, angles 85 to 95°]", "Pa": "6 O at 2.18 Å [PaO₆ octahedron, angles 87 to 93°]", "O1": "1 Pa at 2.18 Å, 1 Eu at 2.37 Å and 3 Sr (1 at 2.49 and 2 at 3.17 Å)", "O2": "1 Pa at 2.18 Å, 1 Eu at 2.29 Å and 2 Sr at 2.58 and 2.61 Å"}, "shortest_distances_of_other_pairs_Å": {"Sr–Pa": 3.62, "Sr–Eu": 3.62}, "lowest_mixture_of_other_formulas": [{"formula": "EuPaO4", "space_group": "R-3m", "share_of_atoms": 0.6, "formation_energy_eV_per_atom": -3.749, "structure_is_from": "Alexandria"}, {"formula": "SrO", "space_group": "Fm-3m", "share_of_atoms": 0.4, "formation_energy_eV_per_atom": -2.976, "structure_is_from": "the Materials Project"}], "energy_above_that_mixture_meV_per_atom": 11}, "notes_on_the_results": {"notes": ["The lowest orders that were compared lie within 1 meV per magnetic atom of each other, so in this method the crystal would order only below about 10 K, if at all, unless other pairs of spins couple more strongly.", "Through its 7 O, Sr shares edges with 4 Sr, 3 Eu and 3 Pa, and corners with 2 Sr, 1 Eu and 1 Pa. Through its 6 O, Eu shares edges with 6 Sr, and corners with 2 Sr and 6 Pa. Through its 6 O, Pa shares edges with 6 Sr, and corners with 2 Sr and 6 Eu.", "The formation energy is relative to fcc Sr (ferromagnetic in r²SCAN, unlike the real metal; the moments lower that metal by about 8 meV per Sr atom), distorted bcc Eu (antiferromagnetic in r²SCAN), tetragonal Pa and O₂ molecules.", "Its Eu has a moment of about 6 μB, which marks it as trivalent, or nearly so. The real trivalent ion has no moment in its ground state, since its orbital moment, which is left out here, cancels its spin. r²SCAN also puts its one empty majority-spin 4f level at or just above the Fermi level, which closes any real gap or makes it far too narrow.", "The magnetic order is undecided, since the lowest states are too close to rank with confidence.", "The gap depends on the order: in r²SCAN and on the same k-points, another state, with opposed spins and no net moment, has a gap that is 0.10 eV wider.", "The band gap is indirect, from the zone-boundary point k = (1, 0, 0) to the zone-boundary point k = (0, 0, 0.5). Both edges of the gap belong to the majority spin. The least direct gap within one spin lies at the zone-boundary point k = (1, 0, 0). Here k is in the reciprocal axes of the conventional cell.", "Spin–orbit coupling changes the gap by at most a third, and on average narrows the direct gaps by under a third of the least one, so the bands are taken not to be inverted by it."]}, "run_times": {"relaxation_and_ground_state": ["The learned potential PET-OMat, first guess at the structure, which DFT may not use (10 atoms): 7 s on 4 vCPUs (Intel Xeon).", "r²SCAN single point, 6 runs (spin-polarised): from 18 s (10 atoms, 4×4×4 k-mesh, light settings) to 37 s (20 atoms, 32 k-points, light settings) on 4 vCPUs (Intel Xeon), summing to 2.7 min.", "r²SCAN single point, 4 runs (spin-polarised): from 12 s (20 atoms, 32 k-points, light settings) to 26 s (20 atoms, 108 k-points) on 16 vCPUs (Intel Xeon), summing to 74 s.", "r²SCAN relaxation (10 atoms, 5×5×5 k-mesh, spin-polarised, 6 steps): 15 s on 16 vCPUs (Intel Xeon).", "r²SCAN single point with band energies, 2 runs (10 atoms, 6×6×6 k-mesh, spin-polarised): 18 s (bands at 37 k-points) and 21 s (bands at 226 k-points) on 16 vCPUs (Intel Xeon).", "r²SCAN single point with band energies (10 atoms, 4×4×4 k-mesh, bands at 14 k-points, spin-polarised): 32 s on 4 vCPUs (Intel Xeon).", "r²SCAN+SOC single point with band energies, 2 runs (10 atoms, 4×4×4 k-mesh): 14 s (with a search for the band edges over many further k-points) and 16 s (bands at 14 k-points) on 16 vCPUs (Intel Xeon).", "Together these used 56 vCPU-minutes."]}}